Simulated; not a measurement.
{"formula": "Ti2Nb2Ir", "space_group": "I4/mmm", "property": "optical response and colour of a metal", "method": {"name": "r²SCAN", "program": "dft", "known_error": "In our tests on 21 metals, its reflectance near 633 nm missed the measured one by 4 percentage points in the median, but by 19 to 28 in copper, TiN and AuAl₂, and in an earlier test by 38 in VN."}, "notes": ["The spectrum is that of independent particles, without local fields or spin–orbit coupling. The free electrons' damping isn't calculated, but taken as 0.1 eV. The transitions between bands are smeared by 0.1 eV, and their lifetimes, which would smooth peaks and dips, are left out.", "A reflectance is a flat surface's at normal incidence, and the colour is that of its mirror reflection in daylight. They and ε are means over polarisations. The film is free-standing and has that mean ε, and the sunlight is AM1.5G. The sphere is far smaller than the wavelength, and a value for a range is a mean over photon energy.", "The lowest plasmon is taken as the first energy at which ε₁ rises through zero with an ε₂ under 2, or under 5 if that zero is sharp. The strongest peak of energy loss can lie far higher. Over 8 eV ε₁ often grazes zero, so the plasmon can be many eV wide, and another zero could have counted. Its energy hasn't been tested against measurement."], "structure": {"cell": {"a": 3.158, "c": 16.338}, "sites": [["Ti", "4e", 0, 0, 0.4048], ["Nb", "4e", 0, 0, 0.1993], ["Ir", "2a", 0, 0, 0]], "relaxed_in": "r²SCAN", "starting_structure": "a guess, made by putting other elements into a known structure and scaling its cell"}, "values": {"unscreened_plasma_energy_of_free_electrons_eV": 5.18, "least_unscreened_plasma_energy_over_polarisations_eV": 2.85, "polarisation_of_plasmon_and_onset": "across c", "lowest_plasmon_eV": 11.2, "interband_onset_eV": null, "reflectance_percent": {"450 nm": 54, "550 nm": 62, "633 nm": 66, "650 nm": 67}, "permittivity_at_633_nm": {"ε1": -10, "ε2": 27}, "interband_ε2": {"0.5 eV": 80, "0.75 eV": 67, "1 eV": 54, "1.25 eV": 55, "1.5 eV": 49, "2 eV": 26, "3 eV": 17, "5 eV": 14}, "plasmonic_quality_−ε1/ε2_at_633_nm": 0.37, "colour_CIELAB": {"L*": 83, "a*": 1, "b*": 6, "C*": 6}, "sunlight_absorbed_by_an_opaque_piece_percent": 34, "daylight_through_a_10_nm_film_percent": 18, "width_of_hyperbolic_range_eV": 0.0, "absorption_of_a_small_sphere_in_water_um2_per_um3": {"400 to 700 nm": 12, "700 to 1350 nm": 2.8}, "mean_interband_ε2_from_800_to_2500_nm": 59}, "ground_state": {"method": "r²SCAN", "program": "dft", "energy_above_hull_meV_per_atom": 47, "magnetic_order": "none"}, "notes_on_the_results": {"notes": ["The free electrons' plasma energy is 5.18 eV (6.0 across c and 2.9 along c). The plasmon is given for light polarised across c, where the crystal conducts best. With the transitions between bands, the lowest plasmon lies at 11.20 eV, where that polarisation's ε₁ rises through zero and ε₂, with the free electrons' part, is 1.3.", "For light polarised across c, the ε₂ of the transitions between bands is already over 1 at 0.3 eV, the lowest energy that is looked at, so no onset is given. A clear window, in which it stays under 1 just above the plasmon, is looked for only where the plasmon lies under 5 eV.", "At 633 nm, depending on the polarisation, it reflects 67% across c and 64% along c, a contrast of 3 points.", "The absorption of a small sphere of it in water has no strong, clear peak between 0.5 and 5 eV, but rises to 36 μm² per μm³ by 5 eV. The sphere's plasmon needs ε₁ near −3.5 and a small ε₂.", "From 2.45 eV to 3.91 eV, ε₁ is negative for one polarisation and positive for another, and that is the widest of several such stretches. But to count as hyperbolic it has to be larger in size than ε₂ in both, and no such range is 0.05 eV wide. Within that stretch it comes nearest at 3.00 eV, where ε is −2.4 + 17i across c and 2.6 + 19i along c."]}, "run_times": {"this_property": ["r²SCAN single point with independent-particle optics (5 atoms, 800 k-points, 400-point k-mesh for the optics, 85 bands, k·p interpolation between the k-points): 48 s on 4 vCPUs (AMD EPYC)."]}}